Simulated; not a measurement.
{"property": "adsorption energy", "adsorbate": "H2", "adsorbate_name": "hydrogen", "adsorbate_formula": "H2", "surface": "bare anatase TiO₂(101)", "series": ["Adsorption of light diatomic gases on bare anatase TiO₂(101), changing the molecule", "Adsorption of H2 on bare oxides, changing the oxide"], "definition": "The energy of the slab with one adsorbate, less those of the relaxed clean slab and the free adsorbate, so that a negative one means binding. It has no zero-point, thermal or spin–orbit term.", "method": "Plane-wave PAW DFT, with a dipole correction and Gaussian smearing of 0.01 eV, extrapolated to none. r²SCAN+rVV10 relaxed the slabs at a cutoff of 570 eV with the Γ point. rev-vdW-DF2, RPBE-D3, HSE06-D3 and ωB97M-V are self-consistent single points on those structures, at 510 eV (570 for ωB97M-V). D3 is the dftd3 library's, with zero damping for RPBE and Becke–Johnson damping for HSE06. The free adsorbate is in a box, at Γ. The DFT code's cutoffs are the middle of a smooth edge, and its single points have its search for lower electronic states. The slab's runs have no spin, and that with the adsorbate was tested for a magnetic state.", "slab": "The slab was cut from the bulk crystal, with 4 corrugated layers, of which the lowest is held. Its back is bare and relaxed. Its cell has 96 O and 48 Ti, and one adsorbate on one side, which is 0.86 per nm².", "search": "The learned potential PET-MAD with D3 proposed poses from 80 starts and 24 further moves. DFT took a few steps in 5 trials, and went on to relax 3. The search was for the whole molecule, and didn't look for its reactions, whose products may lie much lower. Starts were put in contact, so a barrier may lie between the gas and a structure here.", "known_errors": "Against 25 measured energies of small molecules on bare MgO, TiO₂ and ZnO, r²SCAN+rVV10 passed our check. It missed them by 0.12 eV on average (20% of their mean), always binding too strongly, and changes between like cases by 0.08 eV (23%). The other methods' errors in the energies were 9% in rev-vdW-DF2, 17% in RPBE-D3, 24% in HSE06-D3 and 19% in ωB97M-V. In 76 adsorptions of molecules on silicon and, less often, its oxide and nitride, mostly weak ones, the mean differences from our values corrected to CCSD(T) were 8% (0.05 eV) for r²SCAN+rVV10, 10% for rev-vdW-DF2, 12% for ωB97M-V, 15% for RPBE-D3 and 17% for HSE06-D3. In 70 random cases, two searches that were at least as thorough as this one differed by over 0.05 eV in five (by up to 1.2 eV, or about 50%), and in a sixth only one of them found a minimum with the molecule whole. So a lower structure is missed in a few per cent or more. In 25 cases, 1.3 to 2 times the area moved the energy by 0.02 eV on average (1%), and 0.19 at most. In 27 cases on nine crystalline faces, a slab half as thick again moved it by 0.01 eV on average (1%) and 0.08 at most, but on rutile TiO₂(110) the thickness moved it by up to 0.3 eV (12%).", "adsorption_energy_eV": {"r²SCAN+rVV10": -0.16, "rev-vdW-DF2": -0.12, "RPBE-D3": -0.14, "HSE06-D3": -0.17, "ωB97M-V": -0.17}, "agreement": "The 5 functionals agree on the sign. They span 0.05 eV, or 31% of r²SCAN+rVV10's value.", "in_r²SCAN+rVV10": {"geometry": {"about": "A bond here is a distance within 0.4 Å of the sum of two covalent radii, or 0.3 Å with H, and a partial one within about 0.7 Å.", "binding": "Its H is near enough to the surface's Ti for a long or partial bond.", "bonds_to_the_surface": {"adsorbate H to surface Ti (which had bonds to 5 O)": {"ang": [2.49], "bond_index_ICOBI": [0.04]}}, "height_of_its_lowest_H_over_the_outermost_O_ang": 1.3, "its_most_changed_bonds_free_and_adsorbed_ang": {"H–H": [[0.741, 0.749]]}, "largest_move_in_the_slab_but_for_H_ang": {"Ti": 0.03}, "shortest_distance_to_its_periodic_images_ang": 9.55}, "parts_of_the_energy_eV": {"straining_the_slab": 0.01, "straining_the_adsorbate": 0.0, "joining_the_two_in_those_shapes": -0.17}, "rVV10's_term_within_the_whole_eV": -0.05, "bader_charges_e": {"net_on_the_adsorbate's_atoms": 0.01, "at_its_closest_bonds_before_and_after": {"adsorbate H": [0.0, 0.0], "surface Ti (which had bonds to 5 O)": [2.29, 2.3]}}, "dipole_of_the_free_adsorbate_debye": 0.0, "shift_of_the_vacuum_level_on_adsorption_eV": -0.12, "vibrations": {"about": "Harmonic and unscaled. The slab is fixed. Modes against the surface are rough, and those under 100 cm⁻¹ aren't listed.", "free_per_cm": [4434], "adsorbed_per_cm": [4319, 645, 313, 246, 176, 143], "change_of_zero_point_energy_on_adsorption_eV": 0.09}, "other_relaxed_structures": [{"binding": "No atom of it is within bonding distance of the surface, and it has no ordinary hydrogen bond.", "energy_from_the_same_zero_eV": -0.05}], "structure": {"about": "In Å, from the slab's nearest atom, with z along the outward normal.", "cell_ang": [[11.325, 0.0, 0.0], [0.0, 10.247, 0.0], [0.0, 0.0, 30.0]], "adsorbate": ["H 0.00 -1.33 2.14", "H 0.00 -0.63 2.41"], "nearest_atoms_of_the_slab": ["Ti 0.00 0.00 0.00", "O 0.00 1.61 0.86", "O 0.00 -1.95 -0.57", "O 1.90 -0.50 0.18", "O -1.90 -0.50 0.18", "O 1.88 -3.51 0.84", "O -1.88 -3.51 0.84", "Ti 1.89 -2.34 -0.58", "Ti -1.89 -2.34 -0.58", "O 0.00 0.95 -1.51"]}}, "orbital_levels_from_the_vacuum_eV": {"about": "A thin slab's edges differ from a thick crystal's, and may be those of either face. An empty level within 1.2 eV of the vacuum is left out.", "r²SCAN+rVV10": {"clean_slab_over_the_whole_zone": {"highest_filled": -7.73, "lowest_empty": -4.96}, "free_adsorbate": {"highest_filled": -10.78}, "clean_slab_on_the_mesh": {"highest_filled": -7.85, "lowest_empty": -4.96}, "with_the_adsorbate_on_the_mesh": {"highest_filled": -7.74, "lowest_empty": -4.85, "shares_of_those_on_the_adsorbate": [0.0, 0.0]}}, "HSE06": {"clean_slab_over_the_whole_zone": {"highest_filled": -8.46, "lowest_empty": -4.55}, "free_adsorbate": {"highest_filled": -11.59}, "clean_slab_on_the_mesh": {"highest_filled": -8.58, "lowest_empty": -4.55}, "with_the_adsorbate_on_the_mesh": {"highest_filled": -8.46, "lowest_empty": -4.44, "shares_of_those_on_the_adsorbate": [0.0, 0.0]}}}, "runs_below": "They are those on the slab with its adsorbate, and any that ran out of memory. The references' had like inputs, and are left out with their warnings. The first steps were stopped after six on purpose, which the DFT code can call a failure.", "run_times": ["search for poses with the learned potential PET-MAD-S 1.6.0 and D3 (146 atoms): 664 s on 16 vCPUs (AMD EPYC).", "r²SCAN+rVV10 first steps from several poses in the DFT code, 2 runs (146 atoms): 114 to 427 s each on 8 vCPUs (AMD EPYC).", "r²SCAN+rVV10 relaxation, 3 runs (146 atoms): 57 to 130 s each on 8 vCPUs (AMD EPYC).", "r²SCAN+rVV10 forces at displaced structures, for vibrations, in the DFT code (146 atoms): 493 s on 8 vCPUs (AMD EPYC).", "r²SCAN+rVV10 single point, 2 runs (146 atoms): 231 to 404 s each on 8 vCPUs (AMD EPYC).", "rev-vdW-DF2 and RPBE single points (146 atoms): 49 s on 8 vCPUs (AMD EPYC).", "HSE06 single point (146 atoms): 19 s on one H200.", "ωB97M-V single point (146 atoms): 29 s on one H200."]}